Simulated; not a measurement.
{"formula": "Cs2RbGe2Br7", "space_group": "C2/m", "property": "point defect", "of": {"defect": "Cs on Rb's site"}, "method": {"name": "DD-RSH-CAM supercell at one k-point, with the atoms held where r²SCAN+rVV10 left them after a search in PBEsol, and corrected for its size", "program": "VASP 6.6.1, with our DFT code for the band gap and the permittivities, and pydefect 0.10.1 for the correction"}, "notes": ["Charges from +2 to −2 were calculated, in a supercell of 48 atoms whose images lie 11.0 Å apart. There, at one mean-value k-point, away from Γ, VASP relaxed 15 defect structures with PBEsol, and then, with r²SCAN+rVV10, the best at each charge that the defect held. A relaxation stops, often at its first step in the second functional, once it is predicted to gain under 4 meV more in the first or 8 meV in the second, and that gain is counted. One that runs out of steps may have up to 50 meV left. The size correction (after Kumagai and Oba) uses a static permittivity of 19 to 29 by axis.", "An electron that might trap itself beside it wasn't sought. Only the nearest neighbours are listed, so longer bonds may be left out.", "The remaining notes are on the crystal's structure and ground state.", "The gap of a halide in r²SCAN+rVV10 is typically 25 to 35% too narrow, by our tests."], "values": {"host_band_gap_eV": 2.35, "stable_charges": [0], "transition_levels": []}, "structure": {"cell": {"a": 7.816, "b": 7.761, "c": 14.751, "beta": 104.49}, "sites": [["Cs", "4i", 0.179, 0, 0.3608], ["Rb", "2a", 0, 0, 0], ["Ge", "4i", 0.388, 0, 0.8049], ["Br", "2b", 0, 0.5, 0], ["Br", "4i", 0.3012, 0, 0.611], ["Br", "8j", 0.1673, 0.2425, 0.8144]], "relaxed_in": "r²SCAN+rVV10", "starting_structure": "a calculated one from the Alexandria database"}, "ground_state": {"method": "r²SCAN+rVV10", "program": "our DFT code", "energy_above_hull_meV_per_atom": 22, "magnetic_order": "none"}, "notes_on_the_results": {"notes": ["VASP then ran DD-RSH-CAM on one of the defect's structures and on the perfect cell, with the atoms held. Those are the states that were stable in r²SCAN or might become so, and the hybrid hasn't tested any other charge. The valence-band top is the perfect cell's highest level, moved by r²SCAN's step from its k-point to the true top, and the gap of 2.3 eV is DD-RSH-CAM's by our DFT code. DD-RSH-CAM's share of exact exchange falls from 100% at short range to 21% at long range, which is the inverse of the crystal's electronic permittivity, and is half way between at 0.4 Å.", "The defect is neutral at every Fermi level, with no level found in the gap. No positive state was found to be stable in the gap. No negative state was found to be stable in the gap.", "Counting from the valence-band top, the study from r²SCAN+rVV10's energies, in HSE06's gap of 1.8 eV, has no level in the gap.", "At a charge of 0, it has 12 Br at 3.83 to 3.93 Å, where Rb had 12 Br at 3.81 to 3.91 Å."], "on_the_method": {"known_error": "This sort of defect wasn't checked systematically, but donors' levels deeper than 0.1 eV were 0.4 eV from measured ones on average, and anion vacancies' 0.2 eV."}}, "run_times": {"this_property": ["Our DFT code, r²SCAN DFPT permittivity and Born charges with their ground state (12 atoms, 72 k-points, 432-point k-mesh for the density and further k-points of its own for the field's response): 8.3 min on 16 vCPUs (Intel Xeon).", "Our DFT code, RPA@r²SCAN dielectric matrix at one q-point with its ground state (12 atoms, 2 k-points, 1,807 empty bands, 150 eV screening cutoff): 1.9 min on 16 vCPUs (Intel Xeon).", "Our DFT code, DD-RSH-CAM single point (12 atoms, 48 k-points): 2.5 min on 32 vCPUs (Intel Xeon).", "Our DFT code, r²SCAN single point, 2 runs (12 atoms): 13 s (24 k-points) and 27 s (96 k-points) on 4 vCPUs (Intel Xeon).", "Our DFT code, r²SCAN single point with band energies (12 atoms, 24 k-points, bands at 78 k-points): 15 s on 16 vCPUs (Intel Xeon).", "Our DFT code, r²SCAN single point with band energies, 3 runs (12 atoms): from 19 s (48 k-points, bands at 4 k-points) to 24 s (24 k-points, bands at 30 k-points) on 4 vCPUs (Intel Xeon), summing to 66 s.", "Our DFT code, HSE06 single point (12 atoms, 48 k-points): 2.2 min on 32 vCPUs (Intel Xeon).", "Our DFT code, r²SCAN DFPT Γ-point phonons, permittivity and Born charges with their ground state (12 atoms, 72 k-points, 432-point k-mesh for the density and further k-points of its own for the field's response): 6.2 min on 16 vCPUs (Intel Xeon).", "Our DFT code, r²SCAN DFPT Γ-point phonons with their ground state (12 atoms, 243 k-points): 2.9 min on 16 vCPUs (Intel Xeon).", "pydefect, finite-size charge corrections, 13 runs: 2 to 4 s each on 4 vCPUs (AMD EPYC), summing to 28 s.", "Its runs, timed or not, include those on the perfect crystal, and the semilocal search for the defect's structures."]}}